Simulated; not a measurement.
{"formula": "HfTiPd2Sn2", "space_group": "Pm", "property": "relaxed structure and formation energy", "method": {"name": "r²SCAN", "program": "dft", "known_error": "On alloys and other crystals with few anions or none in our tests, it missed measured formation enthalpies by 0.05 eV per atom and volumes by 1.5% on average. Its competing phases and elements may have used any of our builds. Put on one zero, their energies agreed within 0.13 meV per atom in nine of ten, but about one magnetic run in fifty ended in another state."}, "notes": ["A learned potential took the relaxation's first steps, and DFT finished it. No distortion of lower symmetry was looked for, except any that an order of spins or orbitals brings, so the crystal may be unstable against one.", "The values with spin–orbit coupling rest on a further run, with no atom moved. All the others leave it out.", "The hull is built from a list of measured and predicted phases of these elements, in the same method. Most of those were relaxed by a learned potential and then loosely by DFT, which in a few left the potential's cell as it was.", "In our tests the cohesive energies of 22 transition metals missed by 0.4 eV per atom on average, and a compound carries its elements' errors in proportion.", "A label such as Hf1 counts that element's sites, in the structure's order.", "Our list of phases has no other structure of this formula, so none was compared.", "In an intermetallic compound, boride, carbide or silicide of a transition metal, the gap in r²SCAN can be too wide as well as too narrow."], "caution": "Some of these results are doubtful; see the notes after them.", "structure": {"cell": {"a": 8.839, "b": 4.422, "c": 13.256, "beta": 109.47}, "sites": [["Hf", "1a", 0, 0, 0], ["Hf", "1a", 0.2501, 0, 0.4982], ["Hf", "1a", 0.501, 0, 0], ["Hf", "1b", 0.1241, 0.5, 0.748], ["Ti", "1a", 0.7483, 0, 0.4971], ["Ti", "1b", 0.3759, 0.5, 0.2499], ["Ti", "1b", 0.6243, 0.5, 0.7471], ["Ti", "1b", 0.8748, 0.5, 0.25], ["Pd", "1a", 0.1864, 0, 0.8739], ["Pd", "1a", 0.4391, 0, 0.3722], ["Pd", "1a", 0.6873, 0, 0.8714], ["Pd", "1a", 0.9342, 0, 0.373], ["Pd", "1b", 0.0632, 0.5, 0.1283], ["Pd", "1b", 0.3157, 0.5, 0.6237], ["Pd", "1b", 0.5658, 0.5, 0.1279], ["Pd", "1b", 0.8083, 0.5, 0.6211], ["Sn", "1a", 0.1255, 0, 0.2506], ["Sn", "1a", 0.3783, 0, 0.7488], ["Sn", "1a", 0.6261, 0, 0.2508], ["Sn", "1a", 0.8693, 0, 0.7449], ["Sn", "1b", 0.2517, 0.5, 0.0028], ["Sn", "1b", 0.5021, 0.5, 0.4963], ["Sn", "1b", 0.7501, 0.5, 0.9988], ["Sn", "1b", 0.9952, 0.5, 0.4968]], "relaxed_in": "r²SCAN", "before_relaxation": {"source": "a calculated one from the Open Quantum Materials Database", "space_group": "Pm", "cell": {"a": 8.872, "b": 4.437, "c": 13.31, "beta": 109.46}, "sites": [["Hf", "1a", 0, 0, 0], ["Hf", "1a", 0.2498, 0, 0.4984], ["Hf", "1a", 0.5007, 0, 0.0003], ["Hf", "1b", 0.1242, 0.5, 0.7483], ["Ti", "1a", 0.7487, 0, 0.4981], ["Ti", "1b", 0.3756, 0.5, 0.2499], ["Ti", "1b", 0.6244, 0.5, 0.7481], ["Ti", "1b", 0.8748, 0.5, 0.2498], ["Pd", "1a", 0.1865, 0, 0.874], ["Pd", "1a", 0.4388, 0, 0.3729], ["Pd", "1a", 0.6873, 0, 0.8724], ["Pd", "1a", 0.9346, 0, 0.3731], ["Pd", "1b", 0.0631, 0.5, 0.1277], ["Pd", "1b", 0.3149, 0.5, 0.6238], ["Pd", "1b", 0.5652, 0.5, 0.1277], ["Pd", "1b", 0.809, 0.5, 0.6222], ["Sn", "1a", 0.1255, 0, 0.2506], ["Sn", "1a", 0.3784, 0, 0.749], ["Sn", "1a", 0.6259, 0, 0.2513], ["Sn", "1a", 0.8693, 0, 0.7458], ["Sn", "1b", 0.2515, 0.5, 0.0026], ["Sn", "1b", 0.5026, 0.5, 0.4972], ["Sn", "1b", 0.75, 0.5, 0.9994], ["Sn", "1b", 0.9947, 0.5, 0.4969]]}}, "values": {"formation_energy_eV_per_atom": -0.698, "energy_above_hull_meV_per_atom": 6, "cohesive_energy_eV_per_atom": 4.99, "band_gap_eV": 0.52, "gap_is_direct": false, "least_direct_gap_eV": 0.53, "density_g_per_cm3": 9.2, "volume_Å3_per_atom": 20.35, "magnetic_order": "none", "formation_energy_with_spin_orbit_eV_per_atom": -0.697, "band_gap_with_spin_orbit_eV": 0.49, "least_direct_gap_with_spin_orbit_eV": 0.52, "dimensions_of_bonding": 3, "is_polar": true, "nearest_neighbours_Å": {"Pd–Sn": 2.66, "Ti–Pd": 2.67, "Hf–Pd": 2.71}, "neighbours": {"Hf1, Hf2, Hf3 and Hf4": "4 Pd at 2.71 to 2.74 Å and 6 Sn at 3.09 to 3.19 Å", "Ti1, Ti2, Ti3 and Ti4": "4 Pd at 2.67 to 2.70 Å and 6 Sn at 3.08 to 3.15 Å", "Pd1": "4 Hf (3 at 2.71 and 1 at 2.73 Å) and 4 Sn (3 at 2.74 and 1 at 2.75 Å)", "Pd2, Pd4 and Pd8": "4 Sn at 2.66 to 2.70 Å, 3 Ti at 2.68 to 2.70 Å and 1 Hf at 2.73 to 2.74 Å", "Pd3, Pd5 and Pd7": "4 Sn at 2.67 to 2.73 Å, 2 Ti at 2.67 to 2.70 Å and 2 Hf at 2.72 to 2.74 Å", "Pd6": "1 Ti at 2.67 Å, 4 Sn (2 at 2.71, 1 at 2.72 and 1 at 2.77 Å) and 3 Hf (2 at 2.71 and 1 at 2.73 Å)", "Sn1 and Sn6": "4 Pd at 2.66 to 2.72 Å, 2 Hf at 3.09 to 3.14 Å and 4 Ti at 3.08 to 3.13 Å", "Sn2 and Sn7": "4 Pd at 2.67 to 2.74 Å, 2 Ti at 3.11 to 3.15 Å and 4 Hf at 3.12 to 3.15 Å", "Sn3": "4 Pd (2 at 2.66 and 2 at 2.69 Å), 5 Ti (1 at 3.08 and 4 at 3.12 Å) and 1 Hf at 3.13 Å", "Sn4 and Sn8": "4 Pd at 2.68 to 2.77 Å, 3 Ti at 3.08 to 3.11 Å and 3 Hf at 3.14 to 3.19 Å", "Sn5": "4 Pd (2 at 2.72 and 2 at 2.74 Å), 1 Ti at 3.09 Å and 5 Hf (4 at 3.13 and 1 at 3.18 Å)"}, "lowest_mixture_of_other_formulas": [{"formula": "HfPdSn", "space_group": "F-43m", "share_of_atoms": 0.5, "formation_energy_eV_per_atom": -0.774, "structure_is_from": "the Materials Project"}, {"formula": "TiPdSn", "space_group": "F-43m", "share_of_atoms": 0.5, "formation_energy_eV_per_atom": -0.635, "structure_is_from": "the Materials Project"}], "energy_above_that_mixture_meV_per_atom": 6}, "notes_on_the_results": {"notes": ["With a gap as narrow as this crystal's, r²SCAN can put the wrong valley lowest, as it does in Ge.", "The formation energy is relative to hcp Hf, ω-Ti (lower in r²SCAN than its usual form), fcc Pd (ferromagnetic in r²SCAN, unlike the real metal; the moments lower that metal by about 10 meV per Pd atom) and grey Sn.", "No moments survive from a start with parallel spins.", "The band gap is indirect, from Γ to the zone-boundary point k = (0, 0.5, 0.5). The least direct gap lies at Γ. Here k is in the reciprocal axes of the conventional cell."]}, "run_times": {"relaxation_and_ground_state": ["The learned potential PET-MAD, first guess at the structure, which DFT may not use (24 atoms): 10 s on 4 vCPUs (AMD EPYC).", "r²SCAN single point, 2 runs (24 atoms): 54 s (24 k-points) and 78 s (18 k-points, spin-polarised) on 4 vCPUs (AMD EPYC).", "r²SCAN single point, 2 runs (24 atoms): 27 s (72 k-points) and 39 s (96 k-points) on 16 vCPUs (AMD EPYC).", "r²SCAN relaxation (24 atoms, 48 k-points, 4 steps): 36 s on 16 vCPUs (AMD EPYC).", "r²SCAN single point with band energies, 2 runs (24 atoms, 48 k-points): 28 s (bands at 10 k-points) and 77 s (bands at 99 k-points) on 16 vCPUs (AMD EPYC).", "r²SCAN+SOC single point with band energies (24 atoms, 24 k-points, bands at 12 k-points): 68 s on 16 vCPUs (AMD EPYC).", "Together these used 83 vCPU-minutes."]}}